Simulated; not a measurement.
{"formula": "Cs2HgO2", "space_group": "I4/mmm", "property": "orbital make-up of the electronic states", "method": {"name": "r²SCAN+rVV10, with Löwdin's projections of the states", "program": "our DFT code", "known_error": "In our tests on 61 crystals, our DFT code and VASP agreed within 0.05 eV on a centre and 1 point on a share nine times in ten, but another choice of orbitals often changes a share by 10 to 60% of itself, and typically moves a centre by 0.1 eV, or by 0.3 for an early metal's d and 0.7 for a metal's p."}, "notes": ["Our DFT code projects the states on free atoms' orbitals, made orthogonal by Löwdin's method, and our own script averages over energy, so counts and shares are approximate.", "A shell's centre is the mean energy of the middle 80% of its filled states, over all its element's atoms, and its marks are the means around their 10% and 90% points. Its count includes its share of the bonds, so a formally empty shell has one too.", "What a shell has below the lowest energy that is counted, as in the 2s bands of N, O and F, is left out, so its count can be short.", "Energies are from the valence-band top, and states are counted down to −12 eV, or −17 for Cs 5p and Hg 5d. A shell may have gaps between its marks, so its centre is a mean and needn't be a level. Weight in a distant band can pull a mark far out, and the centre too.", "The shares of the highest filled and the lowest empty state are means over any states that are degenerate with them. Those within 0.3 eV can differ, since a flatter band nearby can outweigh that state.", "The empty d shell of Cs isn't projected on, so the other atoms' shares take in part of that weight.", "These states are calculated without spin–orbit coupling, which would split Cs 5p and Hg 5d.", "The remaining notes are on the crystal's structure and ground state.", "The gap in r²SCAN+rVV10 is typically 20 to 30% too narrow, by our tests."], "caution": "Some of these results are doubtful; see the notes after them.", "values": {"filled_shells": {"Cs 5p": {"electrons_per_atom": 5.9, "centre_eV": -7.73, "lower_mark_eV": -8.4, "upper_mark_eV": -6.9}, "Hg 5d": {"electrons_per_atom": 9.6, "centre_eV": -6.51, "lower_mark_eV": -7.0, "upper_mark_eV": -5.8}, "O 2p": {"electrons_per_atom": 5.2, "centre_eV": -1.34, "lower_mark_eV": -4.7, "upper_mark_eV": -0.3}}, "shares_within_0.3_eV_of_the_valence_band_top_percent": {"O 2p": 89, "Hg 5d": 6, "the rest": 5}, "shares_within_0.3_eV_of_the_conduction_band_bottom_percent": {"O 2p": 15, "Hg 5d": 3, "the rest": 82}, "shares_of_the_highest_filled_state_percent": {"O 2p": 89, "Hg 5d": 6, "the rest": 5}, "shares_of_the_lowest_empty_state_percent": {"O 2p": 13, "Hg 5d": 2, "the rest": 85}}, "structure": {"cell": {"a": 4.347, "c": 14.501}, "sites": [["Cs", "4e", 0, 0, 0.3355], ["Hg", "2a", 0, 0, 0], ["O", "4e", 0, 0, 0.1354]], "relaxed_in": "r²SCAN+rVV10", "starting_structure": "a measured one from the Crystallography Open Database"}, "ground_state": {"method": "r²SCAN+rVV10", "program": "our DFT code", "energy_above_hull_meV_per_atom": 0, "magnetic_order": "none"}, "notes_on_the_results": {"notes": ["The highest energy at which Cs 5p holds most of the states is −7.24 eV, and the next band begins 0.30 eV above that.", "The rest of the states lies in shells that aren't named, such as most elements' outer s, or in no orbital, as between the atoms. At the conduction-band bottom it is so large that the named shells are a poor description. Most metals' empty p shells aren't projected on, so their neighbours' counts and shares take in part of that weight."]}, "run_times": {"this_property": ["Our DFT code, r²SCAN+rVV10 single point with density of states (5 atoms, 6×6×6 k-mesh, 13×13×13 k-mesh for the density of states): 7 s on 16 vCPUs (AMD EPYC)."]}}